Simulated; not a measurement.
{"material": "amorphous As₄₉Se₅₁", "family": "infrared chalcogenide glasses", "design": {"base": "Se", "second": "As", "second_percent": 49, "third": null, "third_percent": 0, "fourth": null, "fourth_percent": 0}, "nominal_atomic_percent": {"As": 49.0, "Se": 51.0}, "method": "One cell of this glass, which learned potentials quenched from the melt and DFT then relaxed. One cell's values scatter about the glass's. The melts were cooled under a load, which was chosen to bring six trial glasses near their measured densities. So fast a quench leaves more disorder than a real glass has, and the composition may really crystallise or unmix. VASP then calculated the cells in r²SCAN+rVV10 at one k-point, without spin. A cell counts as relaxed if no force is over 0.15 eV/Å. A learned potential proposes how the ions follow a strain or a field, and directions in which it slides are pinned. That can leave one cell's modulus a fifth too high. The moduli are Voigt's averages, an upper bound. Neighbours are counted within 0.4 Å of the sum of their covalent radii but not across four-membered rings, and their means are over the atoms. The mean bond length averages each kind of bond's median. The formation energy is from the elements' crystals and molecules, whose runs had their own cutoff and k-meshes, with no correction. The electrons' responses are plain r²SCAN's. The spectrum is of independent electrons on a finer mesh, with the empty bands raised by HSE06's shift. Tauc's line is fitted where α is 100,000 to 400,000 per cm. The index is at 1550 nm, from that spectrum alone. The index leaves out the defects' absorption, below the Tauc gap or under 0.25 eV in r²SCAN. A nearly gapless cell's index can be a fifth from the others'.", "check_against_measurements": {"summary": "Against measurements on chalcogenide films and glasses, this method's mean error, and its root-mean-square error in a change, were: density 3% low and 4% (32 cases, and 1 with no value); Young's modulus 14% low and 20% (32 cases); index 7% high and 11% (18 cases); dielectric constant κ 4% high and 24% (8 cases, and 2 with no value); Tauc gap 22% low and 29% (27 cases). Over amorphous materials of all sorts, they were 1% high and 2% for 50 bond lengths, and 1% high and 13% for 53 coordination numbers. Between like materials the Tauc gap did no better than predicting no change. There were too few cases to judge dielectric constant κ. No formation energy or thermal conductivity was compared.", "properties": {"density": {"bar": "met", "least_change_taken_as_resolved": "10%"}, "Young's modulus": {"bar": "missed, with an error in a change of 20%, against a bar of 13% and 44% for predicting no change", "least_change_taken_as_resolved": "22%"}, "refractive index": {"bar": "missed, with an error in a change of 11%, against a bar of 3.5% and 22% for predicting no change", "least_change_taken_as_resolved": "13%"}, "mean bond length": {"bar": "missed, with an error in a change of 2.7% among films, against a bar of 2% and 22% for predicting no change", "least_change_taken_as_resolved": "4%"}, "mean coordination number": {"bar": "missed, with an error in a change of 13% (15% among films), against a bar of 10% and 69% for predicting no change", "least_change_taken_as_resolved": "17%"}}, "failed": {"Tauc gap, between like materials": "an error in a change of 29%, against a bar of 9% and 24% for predicting no change"}}, "atoms_in_the_cell": {"As": 48, "Se": 50}, "density_g_per_cm3": 4.404, "youngs_modulus_gpa": 13.675, "mean_coordination": 2.49, "mean_bond_length_angstrom": 2.436, "formation_energy_ev_per_atom": -0.027, "bulk_modulus_gpa": 13.224, "shear_modulus_gpa": 5.15, "failures": [], "structure_from_the_learned_potential": {"cubic_cell_side_angstrom": 14.19, "positions_angstrom": {"As": [[13.342, 11.79, 8.788], [5.268, 8.346, 3.139], [6.201, 3.911, 1.26], [9.801, 8.364, 6.527], [6.851, 6.264, 0.609], [6.078, 9.626, 8.91], [0.196, 7.562, 5.139], [2.933, 8.879, 0.169], [9.81, 2.269, 7.392], [8.797, 0.381, 4.087], [5.061, 0.92, 0.167], [11.946, 11.638, 2.017], [8.893, 9.805, 10.356], [2.876, 1.868, 13.696], [4.622, 11.577, 1.359], [9.456, 10.65, 13.643], [14.099, 5.735, 13.093], [11.686, 3.796, 2.041], [0.668, 5.478, 2.555], [10.954, 7.714, 8.637], [12.161, 8.34, 4.167], [2.046, 2.838, 8.332], [2.278, 13.362, 10.095], [13.099, 12.438, 5.044], [11.998, 13.217, 0.094], [0.204, 13.221, 7.055], [8.948, 14.181, 12.212], [4.642, 3.39, 5.194], [9.661, 3.864, 0.595], [3.043, 12.57, 12.38], [11.588, 11.396, 12.684], [0.017, 4.833, 9.784], [3.254, 0.835, 3.223], [12.353, 4.048, 12.772], [2.93, 11.11, 9.178], [4.19, 5.91, 12.262], [5.419, 1.866, 8.419], [1.259, 11.941, 2.656], [5.696, 12.751, 6.987], [4.013, 8.144, 11.12], [6.901, 11.412, 4.129], [12.476, 4.786, 7.989], [4.485, 5.754, 8.435], [8.739, 1.183, 9.346], [2.38, 2.435, 4.915], [11.044, 0.226, 6.804], [12.516, 6.152, 2.144], [4.053, 7.142, 5.037]], "Se": [[0.832, 10.074, 8.63], [13.615, 2.884, 11.094], [10.598, 6.711, 4.965], [2.787, 1.064, 6.836], [10.419, 9.845, 1.495], [9.776, 14.129, 0.266], [3.573, 11.594, 6.896], [11.672, 9.836, 6.109], [13.069, 2.688, 0.436], [6.884, 12.209, 1.833], [9.158, 12.212, 4.578], [2.846, 7.352, 9.178], [3.745, 2.658, 9.998], [2.386, 2.542, 1.748], [7.896, 1.565, 6.089], [13.115, 7.106, 7.687], [9.558, 8.626, 12.324], [12.693, 7.296, 0.065], [7.443, 9.067, 3.916], [10.362, 5.395, 8.968], [14.171, 12.978, 10.681], [14.18, 13.878, 3.37], [5.169, 9.735, 14.081], [5.487, 1.584, 3.752], [4.329, 5.195, 3.595], [1.347, 7.73, 2.95], [14.149, 5.16, 4.851], [5.595, 13.748, 9.195], [0.631, 10.752, 4.701], [9.246, 6.226, 0.578], [11.092, 0.95, 4.478], [1.683, 13.966, 13.785], [7.343, 11.006, 7.368], [3.415, 6.503, 0.261], [5.249, 13.604, 12.509], [5.774, 6.868, 6.696], [10.376, 12.56, 11.016], [13.167, 1.064, 7.461], [6.752, 10.756, 10.958], [10.09, 1.873, 11.224], [14.014, 10.844, 1.053], [8.203, 3.343, 2.429], [13.444, 6.724, 11.008], [2.676, 4.863, 7.076], [6.36, 2.706, 13.355], [2.017, 8.984, 12.147], [7.125, 2.9, 9.76], [7.725, 7.885, 9.3], [3.997, 10.37, 3.407], [6.589, 6.193, 12.418]]}}, "structure_relaxed_by_dft": {"cubic_cell_side_angstrom": 14.169, "positions_angstrom": {"As": [[13.289, 11.72, 8.848], [5.186, 8.369, 3.078], [6.231, 3.859, 1.398], [9.736, 8.314, 6.425], [6.796, 6.259, 0.642], [6.037, 9.629, 8.874], [0.215, 7.552, 5.169], [2.955, 8.805, 0.197], [9.782, 2.3, 7.339], [8.753, 0.384, 4.049], [4.994, 0.91, 0.173], [11.944, 11.619, 2.004], [8.881, 9.803, 10.29], [2.85, 1.927, 13.644], [4.571, 11.554, 1.298], [9.365, 10.592, 13.672], [14.101, 5.705, 13.102], [11.683, 3.916, 2.13], [0.755, 5.509, 2.563], [10.941, 7.688, 8.523], [12.236, 8.374, 4.139], [2.007, 2.875, 8.257], [2.201, 13.405, 10.014], [13.13, 12.428, 5.113], [11.908, 13.219, 0.104], [0.227, 13.179, 7.143], [8.924, 0.053, 12.167], [4.593, 3.399, 5.208], [9.661, 4.039, 0.671], [2.988, 12.605, 12.296], [11.49, 11.341, 12.72], [0.011, 4.714, 9.755], [3.331, 0.848, 3.175], [12.365, 4.002, 12.79], [2.937, 11.146, 9.132], [4.206, 5.749, 12.309], [5.417, 1.883, 8.438], [1.292, 11.941, 2.682], [5.682, 12.775, 6.936], [4.025, 8.004, 11.179], [6.901, 11.375, 4.066], [12.301, 4.597, 8.069], [4.543, 5.724, 8.306], [8.771, 1.213, 9.325], [2.35, 2.397, 4.866], [11.002, 0.238, 6.778], [12.589, 6.246, 2.149], [3.995, 7.163, 4.994]], "Se": [[0.861, 10.042, 8.665], [13.888, 2.877, 11.299], [10.585, 6.742, 4.784], [2.803, 1.056, 6.823], [10.433, 9.787, 1.513], [9.621, 14.031, 0.254], [3.549, 11.638, 6.83], [11.642, 9.777, 6.172], [13.01, 2.687, 0.549], [6.805, 12.284, 1.806], [9.176, 12.176, 4.426], [2.887, 7.235, 9.186], [3.71, 2.759, 9.931], [2.401, 2.585, 1.73], [7.849, 1.461, 6.108], [13.059, 6.897, 7.643], [9.539, 8.614, 12.262], [12.695, 7.339, 0.035], [7.438, 9.033, 3.695], [10.251, 5.394, 9.005], [14.121, 12.878, 10.748], [0.031, 13.877, 3.448], [5.195, 9.679, 14.08], [5.533, 1.614, 3.766], [4.356, 5.198, 3.575], [1.43, 7.761, 2.975], [14.167, 5.155, 4.841], [5.561, 13.718, 9.166], [0.617, 10.695, 4.674], [9.18, 6.392, 0.732], [11.032, 0.981, 4.445], [1.666, 13.987, 13.74], [7.289, 10.997, 7.286], [3.457, 6.422, 0.318], [5.19, 13.65, 12.426], [5.783, 6.927, 6.59], [10.27, 12.486, 11.017], [13.141, 1.052, 7.448], [6.754, 10.789, 10.9], [10.198, 1.865, 11.157], [14.05, 10.948, 0.985], [8.297, 3.437, 2.547], [13.434, 6.623, 11.001], [2.681, 4.908, 6.948], [6.405, 2.673, 13.447], [2.015, 8.827, 12.183], [7.108, 2.849, 9.867], [7.66, 7.876, 9.211], [3.971, 10.425, 3.401], [6.616, 6.078, 12.425]]}}, "run_times": ["melt and quench on a learned NEP in LAMMPS, and an anneal on PET-MAD-S 1.6, 6 runs (98 to 102 atoms): 690 to 1,155 s each on 4 vCPUs (AMD EPYC).", "r²SCAN+rVV10 relaxation in VASP, 6 runs (98 to 102 atoms): 439 to 1,670 s each on 16 vCPUs (AMD EPYC, Intel Xeon).", "r²SCAN response to a field in VASP, 4 runs (98 to 102 atoms): 1,328 to 3,467 s each on 16 vCPUs (AMD EPYC).", "r²SCAN+rVV10 force constants in VASP, 4 runs (98 to 102 atoms): 417 to 703 s each on 16 vCPUs (AMD EPYC, Intel Xeon).", "r²SCAN+rVV10 elastic constants in VASP, 6 runs (98 to 102 atoms): 652 to 1,310 s each on 16 vCPUs (AMD EPYC, Intel Xeon).", "HSE06 levels in VASP, 4 runs (98 to 102 atoms): 167 to 212 s each on 16 vCPUs (AMD EPYC, Intel Xeon).", "r²SCAN optical spectrum in VASP, 4 runs (98 to 102 atoms): 366 to 846 s each on 16 vCPUs (AMD EPYC, Intel Xeon)."]}